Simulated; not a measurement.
{"material": "AlN with Mg on 25% of the cation sites and Hf on 25% of the cation sites, with the dopants filling adjacent basal planes in turn, stress-free", "wanted": "its permittivity, stiffness and piezoelectric constants", "series": ["AlN with 12 Mg on cation sites and 12 Hf on cation sites, in a cell of 48 formula units, stress-free: the dopants' arrangement changes", "AlN with n Mg on cation sites and n Hf on cation sites, in a cell of 48 formula units, with the dopants filling adjacent basal planes in turn, stress-free: the number n changes"], "method": "Plane-wave PAW DFT in our DFT code, at 0 K, in a neutral periodic cell of 48 formula units, Al24Mg12Hf12N48, with a smooth cutoff centred at 570 eV (510 in HSE06). Structures were searched with the learned potential PET-MAD, and relaxed on the forces of r²SCAN+rVV10. The cell's a and c are relaxed, and it keeps its hexagonal shape. Values in r²SCAN, PBEsol, LDA and HSE06 are each relaxed again in that functional, on its own lattice. Gaps are between the last filled and the first empty level on four k-points that include Γ, after a search for lower electronic states. Optical permittivities and Born charges are by perturbation theory, on k-points that our DFT code refines. The ions' harmonic response, the stiffness and the Berry phases are by finite differences on the k-point (¼, ¼, ¼), and in HSE06 on those four points.", "definitions": "Permittivities are relative and at fixed strain, stiffnesses are at fixed field, and piezoelectric constants are the proper ones. All are those of one domain, with no part from moving walls, hopping defects or a change of phase. Axis 3 is c, from a cation to the anion that it bonds along c, and the tensors are averaged about it. d33f = e33/C33 and e31f = e31 − e33·C13/C33 are a clamped film's, kt² = e33²/(e33² + ε₀·ε33·C33), and the sound speed is the longitudinal one at open circuit. The effective polar frequency is that at which one vibration with all the Born charges' strength would give the ions' part of the permittivity. The shifts are means along axis 3, for a field or a strain along it, and linearity is tested only there. Coordinations are Hoppe's effective ones.", "known_errors": ["Mean errors of r²SCAN+rVV10 against measurements at room temperature, with marks that were set beforehand: undoped wurtzites' stiffness, 5% on 15 values (mark 10%); undoped wurtzites' piezoelectric constants, 17% on 6 values (mark 20%); undoped wurtzites' static permittivity, 8% on 5 values (mark 15%); AlScN's stiffness, 5% on 14 values (mark 10%) and 8% on 6 changes with doping (mark 50%); AlScN's piezoelectric constants e, 10% on 11 values (mark 20%) and 22% on 2 changes with doping (mark 50%); AlScN's piezoelectric constants d, 13% on 7 values (mark 30%); d33 in wurtzite alloys other than AlScN, 57% on 4 values (mark 30%), which misses; their gain in d33, 37% on 6 changes with doping (mark 50%); AlN alloys' coupling, 36% on 7 values (mark 30%) and 65% on 2 changes with doping (mark 50%), which misses; AlN alloys' sound speed, 6% on 5 values (mark 7%) and 20% on 3 changes with doping (mark 50%); AlN alloys' static permittivity, 19% on 8 values (mark 20%); wurtzites' optical permittivity, 12% on 11 values (mark 10%) and 37% on 5 changes with doping (mark 50%), which misses.", "For AlN and its alloys alone, the sizes were off by these amounts: static permittivity −35 to +15% (9 values); constants e −13 to +24% (14 values); constants d −22 to +28% (9 values); coupling −4 to +94% (7 values); stiffness −16 to +14% (19 values); optical permittivity −6 to −3% (3 values).", "Most alloys' measured values are films' or resonators', and laboratories differ by up to about half, so that error may not all be the method's. Strained films, GaN's piezoelectric constants and hosts other than AlN, GaN and ZnO weren't checked against measurements.", "Against denser k-meshes, in three alloys, the semilocal permittivities, stiffnesses and e33 moved by 0.2% at most, and the shears' e by under 2%.", "In 8 polar cells VASP, along our DFT code's patterns of shifts, differed on average by 12.6% in the ions' part of ε33, 1.2% in e33 and 0.3% in C33.", "In 12 nitride alloys, the standard deviation between two or three quasi-random arrangements was 0 to 8% in e33, 1 to 12% in d33f and 0 to 5% in ε33."], "phases": {"wurtzite": {"static_permittivity_33": {"r²SCAN+rVV10": 10.38, "r²SCAN": 10.4, "PBEsol": 11.17, "LDA": 10.94, "HSE06": 10.33}, "static_permittivity_11": {"r²SCAN+rVV10": 9.4, "r²SCAN": 9.43, "PBEsol": 10.01, "LDA": 9.82, "HSE06": 9.29}, "optical_permittivity_33": {"r²SCAN+rVV10": 5.12, "r²SCAN": 5.09, "PBEsol": 5.64, "LDA": 5.58, "HSE06": 4.9}, "optical_permittivity_11": {"r²SCAN+rVV10": 5.08, "r²SCAN": 5.05, "PBEsol": 5.57, "LDA": 5.52, "HSE06": 4.84}, "e33_C_per_m2": {"r²SCAN+rVV10": 1.5, "r²SCAN": 1.43, "PBEsol": 1.55, "LDA": 1.62, "HSE06": 1.51}, "e31_C_per_m2": {"r²SCAN+rVV10": -0.49, "r²SCAN": -0.47, "PBEsol": -0.5, "LDA": -0.52, "HSE06": -0.5}, "e15_C_per_m2": {"r²SCAN+rVV10": -0.41, "r²SCAN": -0.39, "PBEsol": -0.42, "LDA": -0.43, "HSE06": -0.4}, "d33_pm_per_V": {"r²SCAN+rVV10": 10.6, "r²SCAN": 9.8, "PBEsol": 12.5, "LDA": 12.8, "HSE06": 10.9}, "d31_pm_per_V": {"r²SCAN+rVV10": -4.5, "r²SCAN": -4.1, "PBEsol": -5.3, "LDA": -5.4, "HSE06": -4.6}, "d15_pm_per_V": {"r²SCAN+rVV10": -6.1, "r²SCAN": -5.8, "PBEsol": -6.7, "LDA": -6.8, "HSE06": -5.8}, "d33f_pm_per_V": {"r²SCAN+rVV10": 6.2, "r²SCAN": 5.86, "PBEsol": 6.95, "LDA": 6.99, "HSE06": 6.34}, "e31f_C_per_m2": {"r²SCAN+rVV10": -1.23, "r²SCAN": -1.15, "PBEsol": -1.31, "LDA": -1.39, "HSE06": -1.25}, "thickness_coupling_kt2_percent": {"r²SCAN+rVV10": 9.2, "r²SCAN": 8.3, "PBEsol": 9.8, "LDA": 10.5, "HSE06": 9.5}, "C33_GPa": {"r²SCAN+rVV10": 242, "r²SCAN": 244, "PBEsol": 223, "LDA": 232, "HSE06": 238}, "C11_GPa": {"r²SCAN+rVV10": 279, "r²SCAN": 278, "PBEsol": 261, "LDA": 274, "HSE06": 277}, "C12_GPa": {"r²SCAN+rVV10": 113, "r²SCAN": 110, "PBEsol": 109, "LDA": 116, "HSE06": 111}, "C13_GPa": {"r²SCAN+rVV10": 119, "r²SCAN": 116, "PBEsol": 117, "LDA": 124, "HSE06": 118}, "C44_GPa": {"r²SCAN+rVV10": 67, "r²SCAN": 68, "PBEsol": 62, "LDA": 64, "HSE06": 69}, "sound_speed_along_c_km_per_s": {"r²SCAN+rVV10": 7.04, "r²SCAN": 7.04, "PBEsol": 6.79, "LDA": 6.86, "HSE06": 7.0}, "gap_eV": {"r²SCAN+rVV10": 2.31, "r²SCAN": 2.34, "PBEsol": 1.97, "LDA": 1.93, "HSE06": 3.12}, "lattice_constants_A": {"r²SCAN+rVV10": [3.264, 5.229], "r²SCAN": [3.269, 5.241], "PBEsol": [3.27, 5.23], "LDA": [3.242, 5.187], "HSE06": [3.272, 5.227]}, "what_explains_them_in_r²SCAN+rVV10": {"c_over_a": 1.602, "mean_u": 0.3812, "least_and_most_buckling_of_a_column_A": [0.59, 0.65], "volume_per_cation_site_A3": 24.12, "density_g_per_cm3": 5.382, "by_element": {"Mg": {"coordination": 3.9, "bond_A": 2.041, "bader_charge_e": 1.69, "born_charge_11_33_e": [1.91, 1.83], "shift_against_N_pm_per_MV_per_cm": 0.27, "shift_against_N_pm_per_percent_of_strain": 0.72}, "Hf": {"coordination": 3.9, "bond_A": 2.019, "bader_charge_e": 2.27, "born_charge_11_33_e": [3.6, 3.46], "shift_against_N_pm_per_MV_per_cm": 0.26, "shift_against_N_pm_per_percent_of_strain": 1.55}, "Al": {"coordination": 3.9, "bond_A": 1.933, "bader_charge_e": 2.49, "born_charge_11_33_e": [2.58, 2.9], "shift_against_N_pm_per_MV_per_cm": 0.23, "shift_against_N_pm_per_percent_of_strain": 1.02}, "N": {"coordination": 3.9, "bond_A": 1.979, "bader_charge_e": -2.23, "born_charge_11_33_e": [-2.67, -2.77]}}, "largest_shear_stress_that_the_held_shape_leaves_GPa": 0.3, "effective_polar_frequency_11_33_per_cm": [579, 549], "ions'_part_of_the_permittivity_33": {"linear": 5.26, "between fields of ±1 MV/cm": 5.26}, "with_the_ions_clamped": {"e33_C_per_m2": -0.58, "C33_GPa": 371}, "ions'_part_of_e33_C_per_m2": {"linear": 2.08, "between strains of ±0.5%": 2.08}}}}, "changes": {"from": "AlN with Mg on 25% of the cation sites and Hf on 25% of the cation sites, stress-free", "the wurtzite phase's static permittivity along c": {"r²SCAN+rVV10": -4.18, "r²SCAN": -3.88, "PBEsol": -4.89, "LDA": -5.32, "HSE06": -4.44, "methods_agree_on_the_sign": "yes"}, "the wurtzite phase's e33, in C/m²": {"r²SCAN+rVV10": -1.77, "r²SCAN": -1.69, "PBEsol": -1.96, "LDA": -2.11, "HSE06": -1.8, "methods_agree_on_the_sign": "yes"}, "the wurtzite phase's d33 with its plane clamped, in pm/V": {"r²SCAN+rVV10": -14.72, "r²SCAN": -13.61, "PBEsol": -19.24, "LDA": -19.91, "HSE06": -15.22, "methods_agree_on_the_sign": "yes"}, "the wurtzite phase's thickness coupling kt², in %": {"r²SCAN+rVV10": -25.5, "r²SCAN": -24.2, "PBEsol": -29.5, "LDA": -30.5, "HSE06": -25.8, "methods_agree_on_the_sign": "yes"}, "the wurtzite phase's C33, in GPa": {"r²SCAN+rVV10": 85, "r²SCAN": 84, "PBEsol": 89, "LDA": 94, "HSE06": 85, "methods_agree_on_the_sign": "yes"}}, "r²SCAN+rVV10_structure_of_the_wurtzite_phase": {"cell_A": [[9.793, 0.0, 0.0], [0.0, 11.308, 0.0], [0.0, 0.0, 10.457]], "fractional_positions": {"Mg": "0.9929 0.9993 0.9979; 0.1667 0.2494 0.9865; 0.0041 0.1607 0.2595; 0.1582 0.9190 0.2580; 0.4992 0.2510 0.9907; 0.4973 0.4193 0.2611; 0.3336 0.4961 0.9952; 0.3349 0.6655 0.2581; 0.6739 0.9973 0.9873; 0.8325 0.7577 0.9959; 0.6664 0.6662 0.2607; 0.8404 0.9166 0.2527", "Hf": "0.1701 0.4186 0.2577; 0.0020 0.4998 0.9808; 0.1636 0.7543 0.9844; 0.0018 0.6750 0.2575; 0.3302 0.0049 0.9861; 0.3311 0.1659 0.2571; 0.5030 0.7501 0.9837; 0.5006 0.9093 0.2583; 0.8369 0.2407 0.9854; 0.6704 0.1629 0.2566; 0.8298 0.4190 0.2618; 0.6625 0.4980 0.9888", "Al": "0.9980 0.9989 0.5039; 0.1624 0.2486 0.5124; 0.0026 0.1625 0.7420; 0.1706 0.4151 0.7443; 0.0020 0.5022 0.5155; 0.1719 0.7527 0.5118; 0.9965 0.6702 0.7376; 0.1624 0.9200 0.7360; 0.3299 0.9977 0.5129; 0.5008 0.2537 0.5120; 0.3342 0.1694 0.7449; 0.4978 0.4155 0.7447; 0.3376 0.5027 0.5103; 0.4993 0.7462 0.5134; 0.3324 0.6649 0.7403; 0.5018 0.9195 0.7401; 0.6719 0.9966 0.5117; 0.8372 0.2459 0.5139; 0.6635 0.1642 0.7470; 0.8311 0.4143 0.7340; 0.6603 0.5031 0.5130; 0.8282 0.7541 0.5082; 0.6706 0.6679 0.7384; 0.8352 0.9175 0.7502", "N": "0.0009 0.0029 0.1905; 0.1703 0.2542 0.1902; 0.9997 0.1693 0.4613; 0.1667 0.4182 0.4596; 0.9995 0.0002 0.6863; 0.1687 0.2510 0.6914; 0.0016 0.1661 0.9184; 0.1653 0.4187 0.9227; 0.9969 0.5022 0.1836; 0.1678 0.7507 0.1793; 0.0013 0.6668 0.4601; 0.1689 0.9156 0.4617; 0.9993 0.4996 0.6952; 0.1659 0.7498 0.6945; 0.9981 0.6662 0.9189; 0.1663 0.9199 0.9164; 0.3369 0.9980 0.1872; 0.5017 0.2462 0.1977; 0.3331 0.1666 0.4574; 0.5005 0.4169 0.4621; 0.3340 0.0018 0.6933; 0.5001 0.2498 0.6918; 0.3344 0.1676 0.9231; 0.5003 0.4179 0.9232; 0.3301 0.4984 0.1934; 0.5014 0.7484 0.1791; 0.3340 0.6677 0.4623; 0.4995 0.9151 0.4599; 0.3332 0.4999 0.6918; 0.5001 0.7507 0.6966; 0.3322 0.6670 0.9226; 0.4976 0.9188 0.9219; 0.6606 0.9975 0.1928; 0.8350 0.2556 0.1877; 0.6676 0.1669 0.4565; 0.8330 0.4180 0.4620; 0.6651 0.0010 0.6908; 0.8313 0.2490 0.6935; 0.6669 0.1667 0.9256; 0.8322 0.4132 0.9181; 0.6686 0.4960 0.1867; 0.8358 0.7441 0.1942; 0.6638 0.6662 0.4626; 0.8315 0.9163 0.4581; 0.6666 0.4995 0.6944; 0.8333 0.7496 0.6888; 0.6694 0.6637 0.9199; 0.8342 0.9151 0.9224"}}, "run_times": ["one phase's search with PET-MAD, and its r²SCAN+rVV10 relaxations in our DFT code, 2 runs (96 atoms): 204 to 217 s each on 8 vCPUs (AMD EPYC, Intel Xeon).", "r²SCAN+rVV10 relaxations and responses to fields and strains, for 1 phase, in our DFT code (96 atoms): 1,064 s on 16 vCPUs (AMD EPYC).", "the phases relaxed again in r²SCAN, in our DFT code, with steps from PET-MAD (96 atoms): 39 s on 8 vCPUs (AMD EPYC).", "r²SCAN relaxations and responses to fields and strains, for 1 phase, in our DFT code (96 atoms): 856 s on 16 vCPUs (AMD EPYC).", "the phases relaxed again in PBEsol, in our DFT code, with steps from PET-MAD (96 atoms): 86 s on 8 vCPUs (Intel Xeon).", "PBEsol relaxations and responses to fields and strains, for 1 phase, in our DFT code (96 atoms): 387 s on 16 vCPUs (AMD EPYC).", "the phases relaxed again in LDA, in our DFT code, with steps from PET-MAD (96 atoms): 181 s on 8 vCPUs (Intel Xeon).", "LDA relaxations and responses to fields and strains, for 1 phase, in our DFT code (96 atoms): 548 s on 16 vCPUs (AMD EPYC).", "HSE06 relaxations and responses to fields and strains, for 1 phase, in our DFT code (96 atoms): 200 s on one H100."]}